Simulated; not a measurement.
{"fragment": "CCC", "formula": "C3", "face": "η₂-CuAl(001)", "about": "Part of a network of reactions for the thermal atomic layer deposition of CuAl on itself. The slab was cut from the crystal at rev-vdW-DF2's lattice (a = 12.064, b = 4.085, c = 6.914 Å), and is 11.3 Å thick, with its lowest 70% of atoms held and Al and Cu outermost. That cell is monoclinic, with β = 124.9°. In rev-vdW-DF2 it had the lowest surface energy of 43 endings of 6 low-index faces that aren't polar, each in its smallest cell, at chemical potentials midway between those of the film's equilibria with its two neighbouring solids. In rev-vdW-DF2's tests of this slab with Cl, CO and an adatom, a finer k-mesh than the energies' moved an energy of adsorption by up to 0.02 eV (1.6%), a wider cell (where the site was the same) by 0.01 eV (1.1%), and more held layers by 0.05 eV (3.6%), where the percentages are of those energies' mean size. The film is taken to be this form of the crystal, though it may grow in another, or be amorphous.", "method": "Plane-wave PAW DFT. rev-vdW-DF2 made the structures and vibrations, from starts that learned potentials proposed, and r²SCAN+rVV10, optB88-vdW and RPBE are single points on those structures. optB88-vdW is close kin to rev-vdW-DF2, so their agreement shows little, and RPBE has no dispersion, so it binds large fragments too weakly. A star marks what is adsorbed. Each fragment is alone in its cell on a clean face, where a film that grows is crowded and rough. Energies are electronic, with no zero-point energy unless they say so. The slab is Al60Cu55, with its lowest 80 atoms held, in a cell of 1.23 nm² by 27.5 Å, with a dipole correction. Its k-mesh is 2×2 shifted for structures and 3×3 shifted for energies, which are extrapolated from a Gaussian smearing of 0.2 eV. Each energy had a search for lower electronic states. rev-vdW-DF2's also tested for a magnet, and the other methods have spin only where it found one. Free molecules and solids were relaxed in rev-vdW-DF2 too, in cells and meshes of their own, and each method has one cutoff for them and the slab. Atoms count as bonded within 1.22 times the sum of their covalent radii plus 0.1 Å, and hollows of different stacking aren't told apart. Wavenumbers are with the slab held still, so by the reduced mass the stretch of a bond to one of its atoms is too low, by up to about half where that atom is much the lighter.", "search": "The learned potential PET-MAD relaxed 112 starts, which were made by docking it at random sites. It then tried 64 changes to the lowest. Another learned potential relaxed 144 more starts. DFT relaxed 5 of the proposed structures.", "known_errors": ["Against 9 binding energies of H, O and small molecules on Ru, Rh and Ir, derived from measurements, the mean absolute error was 0.33 eV (29% of the mean size) in rev-vdW-DF2, 0.49 (43%) in r²SCAN+rVV10, 0.33 (29%) in optB88-vdW and 0.29 (25%) in RPBE. In rev-vdW-DF2, all of them were too strong. RPBE's error is mostly that of NH₃ and two alkanes, which it binds too weakly or not at all. In rev-vdW-DF2, 7 differences between them of over 0.2 eV (0.61 on average) were 25% off, and 100% had the right sign. So rev-vdW-DF2 missed our pass mark (0.2 eV and 25%, with differences under 50% off and 85% right in sign). Trends between faces are barely tested. No measured case had a halogen, a precursor or a large ligand, or was on Mo or a compound.", "No measured case had B, Si, P, a bare cluster or a C–C scission, and the error in an energy of formation grows with each atom.", "A random 75 early fragments were searched again, about three times as hard and from another seed. In rev-vdW-DF2 that found a state over 0.1 eV lower (3% of a mean formation energy) in 6 of them, by at most 0.8 eV. The larger ones among them had had about 50 to 65 starts on PET-MAD, where later ones have 112."], "first_starts_that_became_something_else_on_PET-MAD": {"cyclo[CCC]*": 2}, "formation_energy_eV": {"reaction": "3 CH4(g) → CCC* + 6 H2(g)", "rev-vdW-DF2": 6.53, "r²SCAN+rVV10": 7.2, "optB88-vdW": 6.36, "RPBE": 7.35, "range": "0.99 eV, 14% of their mean size (0.84 eV without RPBE)", "signs": "agree"}, "formation_energy_per_atom_eV": {"rev-vdW-DF2": 2.18, "r²SCAN+rVV10": 2.4, "optB88-vdW": 2.12, "RPBE": 2.45}, "in_rev-vdW-DF2": {"bonded": "C to 2 Al and 1 Cu; C to 1 Al and 1 Cu; C to 2 Al", "bonds_to_the_slab_Å": {"C1–Al(s)": [2.07, 2.11], "C1–Cu(s)": [2.15], "C2–Cu(s)": [2.19], "C2–Al(s)": [2.33], "C3–Al(s)": [2.03, 2.04]}, "own_bonds_Å": {"C1–C2": 1.32, "C2–C3": 1.37}, "bader_charge_e": -2.7, "bader_charges_e": {"C1": -1.01, "C2": -0.51, "C3": -1.18}, "work_function_eV": {"clean": 4.09, "with_it": 4.35}, "d_band_centre_of_the_bonded_atoms_when_clean_eV": -3.45, "largest_move_of_a_slab_atom_Å": 0.48, "wavenumbers_cm-1": "209 281 296 356 379 480 559 1075 1586", "poses_and_their_eV_above_it_on_the_structures_mesh": [["C to 2 Al and 1 Cu; C to 1 Al and 1 Cu; C to 2 Al", 0.0], ["C to 2 Al; C to 1 Al; C to 1 Al and 1 Cu", 0.02], ["C to 2 Al and 2 Cu; C to 1 Al (×2)", 0.04], ["C to 2 Al and 1 Cu (×2); C to 1 Cu", 0.07], ["C to 1 Al and 1 Cu; C to 1 Cu; C to 2 Al and 1 Cu", 0.12]], "structure_Å": "C1 0.00 0.00 1.39; C2 0.22 -1.30 1.37; C3 0.44 -2.62 1.08; Al(s) -1.32 -0.48 -0.18; Cu(s) 1.38 -0.34 -0.23; Al(s) 0.16 1.77 0.32; Al(s) 2.23 -2.79 0.14; Al(s) -0.83 -4.03 0.33"}, "run_times": ["a search for a fragment's poses with the learned potential PET-MAD (118 atoms): 489 s on 16 vCPUs (Intel Xeon).", "relaxations with a learned potential, and not DFT (118 atoms): 14 s on one shared H100.", "rev-vdW-DF2 relaxation of a slab, 6 runs (115 to 118 atoms): 78 to 182 s each on 16 vCPUs (AMD EPYC, Intel Xeon).", "rev-vdW-DF2 single point on a slab, with a search for lower electronic states, 4 runs (115 to 118 atoms): 61 to 696 s each on 16 vCPUs (AMD EPYC, Intel Xeon).", "r²SCAN+rVV10 single point on a slab, with a search for lower electronic states, 2 runs (115 to 118 atoms): 171 to 650 s each on 16 vCPUs (AMD EPYC, Intel Xeon).", "optB88-vdW single point on a slab, with a search for lower electronic states, 2 runs (115 to 118 atoms): 85 to 266 s each on 16 vCPUs (AMD EPYC, Intel Xeon).", "RPBE single point on a slab, with a search for lower electronic states, 2 runs (115 to 118 atoms): 43 to 58 s each on 16 vCPUs (AMD EPYC).", "rev-vdW-DF2 force constants of an adsorbate by finite differences in the DFT code (118 atoms): 533 s on 16 vCPUs (Intel Xeon)."]}